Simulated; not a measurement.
{"formula": "Sr3CuFe2O9", "space_group": "P-3m1", "property": "plasma frequency and Fermi velocity", "method": {"name": "r²SCAN+U (U = 3 eV on Cu and 2.5 eV on Fe)", "program": "The DFT code and BoltzTraP2 26.3.1", "known_error": "In our tests on 28 metals, its plasma frequencies missed the measured ones by 13% in the median and were mostly too high, most of all in the magnets Fe and FeSn, at 1.7 and 2.6 times the measured."}, "notes": ["BoltzTraP2 interpolated the bands from 893 irreducible k-points. The sums over the Fermi surface are at 300 K, without spin–orbit coupling. The plasma frequency is Drude's, unscreened. All electrons are taken to have one mean free path λ, which isn't calculated. Correlations that make electrons heavier are left out.", "These figures depend on the U, and this method can leave a real Mott insulator metallic.", "These are the figures of the magnetic order that is given, and can change much with that order.", "The remaining notes are on the crystal's structure and ground state.", "r²SCAN+U can choose the wrong magnetic order, or give one to a crystal that really has none."], "caution": "The crystal's structure or ground state is in some doubt; see the notes after the results.", "structure": {"cell": {"a": 5.442, "c": 6.677}, "sites": [["Sr", "1a", 0, 0, 0], ["Sr", "2d", "1/3", "2/3", 0.336], ["Cu", "1b", 0, 0, 0.5], ["Fe", "2d", "1/3", "2/3", 0.8298], ["O", "3e", 0.5, 0, 0], ["O", "6i", 0.1707, 0.8293, 0.6735]], "relaxed_in": "r²SCAN+U (U = 3 eV on Cu and 2.5 eV on Fe)", "starting_structure": "a calculated one from the Alexandria database"}, "values": {"plasma_frequency_eV": 3.47, "rms_fermi_velocity_1e5_m_per_s": 4.0, "resistivity_times_mean_free_path_1e-16_ohm_m2": 19.7, "lowest_plasma_frequency_eV": 3.46, "highest_plasma_frequency_eV": 3.48, "resistivity_times_mean_free_path_along_best_axis_1e-16_ohm_m2": 19.6, "resistivity_times_mean_free_path_along_worst_axis_1e-16_ohm_m2": 19.7, "spin_polarisation_of_current_percent": 66}, "ground_state": {"method": "r²SCAN+U", "program": "dft", "energy_above_hull_meV_per_atom": 57, "magnetic_order": "ferrimagnetic"}, "notes_on_the_results": {"notes": ["The plasma frequency is 3.46 eV in the ab plane and 3.48 along c, with a root mean square of 3.47.", "The resistivity times λ is 19.7 × 10⁻¹⁶ Ω m² in the ab plane and 19.6 along c, with a harmonic mean of 19.7.", "The mean plasma frequency is 3.16 eV for the majority spin and 1.43 eV for the minority spin, which add in squares. In these sums the two spins have 0.11 and 0.22 states per eV and atom, with root-mean-square velocities of 6.21 and 2.04 × 10⁵ m/s. With one relaxation time, the current's spin polarisation is 66%, in favour of the majority spin.", "The remaining notes are on the crystal's structure and ground state.", "Against the structure on which the magnetic orders were first compared, the lowest one's relaxation strains the crystal by up to 1.8% and shifts atoms by up to 0.10 Å.", "The crystal comes out as a metal with its U, which suits insulators: a U favours moments, and an order of charges or orbitals that would open a gap can be missed."]}, "run_times": {"this_property": ["r²SCAN+U single point with band energies, 6 runs (15 atoms, 576 k-points, spin-polarised): from 41 s (bands at 134 k-points) to 53 s (bands at 320 k-points) on 16 vCPUs, summing to 5.1 min.", "BoltzTraP2, band interpolation and Boltzmann transport, 3 runs (15 atoms): from 8 s (13 bands, 134 irreducible k-points) to 12 s (14 bands, 893 irreducible k-points) on 4 vCPUs (AMD EPYC), summing to 29 s.", "Together these used 83 vCPU-minutes."]}}